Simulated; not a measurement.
{"formula": "Ba3TiO5", "space_group": "I4/mcm", "property": "electric field gradients and quadrupole couplings", "method": {"name": "r²SCAN", "program": "dft", "known_error": "In our tests on 74 crystals, 83 quadrupole couplings of various elements lay typically 10% from the measured ones, and within 25% four times in five, though small ones can be far off."}, "notes": ["The gradients are for atoms at rest. Vzz is the tensor's principal value of largest size. A coupling is the size of eQVzz/h, for the isotope's tabulated quadrupole moment Q (Stone, IAEA, INDC(NDS)-0833, 2021). A site's number counts its element's sites in the structure's order.", "The remaining notes are on the crystal's structure and ground state.", "In a wide-gap oxide of Ti, V, Nb, Ta, Mo or W, the gap in r²SCAN is typically 0 to 15% below the measured edge of absorption, by our tests."], "values": {"sites": {"Ba1": {"Vzz_1e21_V_per_m2": -5.08, "asymmetry": 0.0, "isotope": "137Ba", "quadrupole_coupling_size_MHz": 29.0, "highest_NQR_line_MHz": 14.5}, "Ba2": {"Vzz_1e21_V_per_m2": -14.3, "asymmetry": 0.1, "isotope": "137Ba", "quadrupole_coupling_size_MHz": 81.8, "highest_NQR_line_MHz": 41.0}, "Ti": {"Vzz_1e21_V_per_m2": -2.34, "asymmetry": 0.0, "Vzz_axis": "along c", "isotope": "49Ti", "quadrupole_coupling_size_MHz": 14.0, "highest_NQR_line_MHz": 3.0}, "O1": {"Vzz_1e21_V_per_m2": 2.61, "asymmetry": 0.0, "isotope": "17O", "quadrupole_coupling_size_MHz": 1.62, "highest_NQR_line_MHz": 0.485}, "O2": {"Vzz_1e21_V_per_m2": -1.38, "asymmetry": 0.75, "isotope": "17O", "quadrupole_coupling_size_MHz": 0.852, "highest_NQR_line_MHz": 0.235}}}, "structure": {"cell": {"a": 7.31, "c": 11.894}, "sites": [["Ba", "4a", 0, 0, 0.25], ["Ba", "8h", 0.1799, 0.6799, 0], ["Ti", "4b", 0, 0.5, 0.25], ["O", "4c", 0, 0, 0], ["O", "16l", 0.1391, 0.6391, 0.3427]], "relaxed_in": "r²SCAN", "starting_structure": "a calculated one from the Materials Project"}, "ground_state": {"method": "r²SCAN", "program": "dft", "energy_above_hull_meV_per_atom": 0, "magnetic_order": "none"}, "run_times": {"this_property": ["r²SCAN single point with electric field gradients (18 atoms, 5×5×5 k-mesh): 16 s on 4 vCPUs (Intel Xeon)."]}}